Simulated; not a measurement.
{"formula": "Li2HfBr6", "space_group": "P-31m", "property": "band gap", "method": {"name": "HSE06, without phonons or spin–orbit coupling, but for the values that name the coupling", "program": "dft", "known_error": "In our tests on ten ionic halides to which it gave 4 to 6 eV, HSE06 was 1.1 to 2.6 eV narrower than the measured band gap."}, "notes": ["HSE06's band edges were sought on its k-mesh, at points where the ground state's bands lie at or near their edges, and where its own levels pointed to a narrower gap. So a place that symmetry doesn't fix is usually taken from those bands, and is only rough.", "The change that spin–orbit coupling makes to the gap is from HSE06 made self-consistent with it.", "Coordinates of k are in the reciprocal axes of the conventional cell."], "values": {"band_gap_eV": 4.34, "gap_type": "indirect", "valence_top_at": "Γ", "conduction_bottom_at": "near k = (0.43, 0.14, 0.33)", "least_direct_gap_eV": 4.44, "least_direct_gap_at": "Γ", "band_gap_with_spin_orbit_eV": 4.13, "least_direct_gap_with_spin_orbit_eV": 4.23}, "structure": {"cell": {"a": 6.632, "c": 6.248}, "sites": [["Li", "2c", "1/3", "2/3", 0], ["Hf", "1a", 0, 0, 0], ["Br", "6k", 0.322, 0, 0.2414]], "relaxed_in": "r²SCAN+rVV10", "starting_structure": "a calculated one, made by putting other elements into a structure from the Materials Project or the Crystallography Open Database and relaxing it with the learned potential PET-OMat"}, "ground_state": {"method": "r²SCAN+rVV10", "program": "dft", "energy_above_hull_meV_per_atom": 0, "band_gap_eV": 3.58, "band_gap_with_spin_orbit_eV": 3.38, "magnetic_order": "none"}, "run_times": {"this_property": ["HSE06 single point with band energies, 2 runs (9 atoms, 3×3×3 k-mesh): 15 s (bands at 2 k-points) and 17 s (bands at 6 k-points) on 16 vCPUs (AMD EPYC).", "HSE06+SOC single point with band energies (9 atoms, 3×3×3 k-mesh, bands at 2 k-points): 81 s on 16 vCPUs (Intel Xeon).", "Together these used 30 vCPU-minutes."]}}